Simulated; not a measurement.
{"series": "added O (3 for each (1×1) cell), on bare B2 (110) faces of the class: metal", "what_changes": "the material, and with it the slab's cell and thickness", "about": "These values are gathered from the members' own records, and the series may have further members that aren't given here. A pair of members is compared in the methods that have both. The methods disagree on it if two put it in opposite orders, each by more than any stated margin, and it's otherwise too close to tell if one is within that margin. Signs are counted likewise. A percentage is null where the mean size is within the margin. Agreement between methods doesn't show that they're right.", "quantities": [{"quantity": "the mean energy of 1/2 O₂(g) → O(surface), in eV", "methods_and_checks": ["r²SCAN+rVV10, on the lowest structures that a search on learned potentials and DFT's relaxations found. A mean or a change counts from the starting surface. RPBE and rev-vdW-DF2 are single points on the r²SCAN+rVV10 structures and lattice, and of those only rev-vdW-DF2 has dispersion. The cell keeps the untreated lattice, so a modified layer can be strained. Energies have no zero-point, thermal or spin–orbit terms, and none is a barrier. Against measurements, r²SCAN+rVV10 overbound atoms on metals by a mean 12% of their bonds (28% for halogens), where RPBE erred by 5%, and its shifts of levels were off by 38%. Both missed our marks."], "members": [{"member": "bare NiAl(110), at 26.0 per nm²", "note": "Back bonds broken in the cell: 94. Added atoms that lie beneath a neighbour: 15. Atoms other than H, N, O, S and halogens that lie over 1.2 Å from the starting places that they best match: 14 Al (up to 6.0 Å; 8 lifted by over 1.5 Å, and at most 5.8) and 8 Ni (up to 2.6 Å). With so many moved, another matching of the atoms could give far fewer broken and new bonds. New bonds among the surface's own atoms: 34 Ni–Ni and 1 Al–Ni. Its own record lists a doubt.", "r²SCAN+rVV10": -4.15, "RPBE": -3.4, "rev-vdW-DF2": -3.96}, {"member": "bare RuAl(110), at 23.9 per nm²", "note": "Back bonds broken in the cell: 96. Added atoms that lie beneath a neighbour: 16. Atoms other than H, N, O, S and halogens that lie over 1.2 Å from the starting places that they best match: 12 Al (up to 3.7 Å; 12 lifted by over 1.5 Å, and at most 3.4) and 8 Ru (up to 2.5 Å). With so many moved, another matching of the atoms could give far fewer broken and new bonds. New bonds among the surface's own atoms: 40 Ru–Ru. Its own record lists a doubt.", "r²SCAN+rVV10": -3.93, "RPBE": -3.16, "rev-vdW-DF2": -3.79}], "agreement": {"margin": 0.03, "all methods": {"on_each_member's_sign": {"agree": 2, "disagree": 0}, "on_each_pair's_order": {"agree": 1, "disagree": 0}}, "RPBE against r²SCAN+rVV10": {"on_each_member's_sign": {"agree": 2, "disagree": 0}, "on_each_pair's_order": {"agree": 1, "disagree": 0}, "mean_difference": 0.76, "mean_absolute_difference_as_percent_of_the_mean_size": 18.8, "mean_absolute_difference_in_changes_between_members_as_percent_of_their_mean_size": 9.1}, "rev-vdW-DF2 against r²SCAN+rVV10": {"on_each_member's_sign": {"agree": 2, "disagree": 0}, "on_each_pair's_order": {"agree": 1, "disagree": 0}, "mean_difference": 0.165, "mean_absolute_difference_as_percent_of_the_mean_size": 4.1, "mean_absolute_difference_in_changes_between_members_as_percent_of_their_mean_size": 22.7}}}, {"quantity": "the change of the work function, in eV", "methods_and_checks": ["r²SCAN+rVV10, on the lowest structures that a search on learned potentials and DFT's relaxations found. A mean or a change counts from the starting surface. RPBE and rev-vdW-DF2 are single points on the r²SCAN+rVV10 structures and lattice, and of those only rev-vdW-DF2 has dispersion. The cell keeps the untreated lattice, so a modified layer can be strained. Energies have no zero-point, thermal or spin–orbit terms, and none is a barrier. Against measurements, r²SCAN+rVV10 overbound atoms on metals by a mean 12% of their bonds (28% for halogens), where RPBE erred by 5%, and its shifts of levels were off by 38%. Both missed our marks. A rebuilt layer's shift of levels depends on the structure that its search ended in, which all the methods share. In 76 such layers a second search moved it by a mean 22% (0.24 eV) in r²SCAN+rVV10, and by up to 2 eV, with a change of sign. It moved 78 plain overlayers' shifts by a mean 4%, and seven of those by 0.05 to 0.5 eV."], "members": [{"member": "bare NiAl(110), at 26.0 per nm²", "note": "Its own record lists a doubt.", "r²SCAN+rVV10": 1.14, "RPBE": 1.11, "rev-vdW-DF2": 1.25}, {"member": "bare RuAl(110), at 23.9 per nm²", "note": "Its own record lists a doubt.", "r²SCAN+rVV10": -0.29, "RPBE": -0.31, "rev-vdW-DF2": -0.25}], "agreement": {"margin": 0.03, "all methods": {"on_each_member's_sign": {"agree": 2, "disagree": 0}, "on_each_pair's_order": {"agree": 1, "disagree": 0}}, "RPBE against r²SCAN+rVV10": {"on_each_member's_sign": {"agree": 2, "disagree": 0}, "on_each_pair's_order": {"agree": 1, "disagree": 0}, "mean_difference": -0.025, "mean_absolute_difference_as_percent_of_the_mean_size": 3.5, "mean_absolute_difference_in_changes_between_members_as_percent_of_their_mean_size": 0.7}, "rev-vdW-DF2 against r²SCAN+rVV10": {"on_each_member's_sign": {"agree": 2, "disagree": 0}, "on_each_pair's_order": {"agree": 1, "disagree": 0}, "mean_difference": 0.075, "mean_absolute_difference_as_percent_of_the_mean_size": 10.5, "mean_absolute_difference_in_changes_between_members_as_percent_of_their_mean_size": 4.9}}}]}